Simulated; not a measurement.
{"step": "Ni(tmeda)* + O* → Ni(CH3N(CH3)CH2CHN(CH3)CH3)* + OH*", "abbreviations": {"tmeda": "tetramethylethylenediamine, C6H16N2"}, "face": "Ni(111)", "about": "Part of a network of reactions for the thermal atomic layer deposition of Ni on itself. The slab was cut from the crystal at rev-vdW-DF2's lattice (a = 3.497 Å), and is 6.1 Å thick, with its lowest 50% of atoms held. It's a magnet in rev-vdW-DF2, with up to 0.7 μB on an atom, and the learned potentials that proposed its structures take no spin. In rev-vdW-DF2's tests of this slab with Cl, CO and an adatom, a finer k-mesh than the energies' moved an energy of adsorption by up to 0.01 eV (0.8%), a wider cell (where the site was the same) by 0.007 eV (0.4%), and more held layers by 0.01 eV (0.6%), where the percentages are of those energies' mean size. r²SCAN+rVV10 makes the clean slab a stronger magnet than rev-vdW-DF2 does (0.81 μB an atom against 0.65), and can stand apart on it: counted from CH₄ and H₂, it puts a C atom 0.48 eV higher, against at most 0.13 on the pure metals without spin.", "method": "Plane-wave PAW DFT in our DFT code. rev-vdW-DF2 made the structures and vibrations, from starts that learned potentials proposed, and r²SCAN+rVV10, optB88-vdW and RPBE are single points on those structures. optB88-vdW is close kin to rev-vdW-DF2, so their agreement shows little, and RPBE has no dispersion, so it binds large fragments too weakly. A star marks what is adsorbed. Each fragment is alone in its cell on a clean face, where a film that grows is crowded and rough. Energies are electronic, with no zero-point energy unless they say so. The slab is Ni100, with its lowest 50 atoms held, in a cell of 1.32 nm² by 25 Å, with a dipole correction. Its k-mesh is 2×2 shifted for structures and 2×2 shifted for energies, which are extrapolated from a Gaussian smearing of 0.2 eV. Each energy had a search for lower electronic states. rev-vdW-DF2's also tested for a magnet, and the other methods have spin only where it found one. Wavenumbers are with the slab held still, so by the reduced mass the stretch of a bond to one of its atoms is too low, by up to about half where that atom is much the lighter. Reactants and products are each at their lowest found, and apart, from runs that aren't among those timed here. Atoms count as bonded within 1.22 times the sum of their covalent radii plus 0.1 Å, and hollows of different stacking aren't told apart.", "search": "The learned potential PET-MAD began 18 scans and 40 guesses with the bonds half made, and refined the lowest, which it also tried at 24 other places. Another learned potential climbed from 32 copies of the lowest tops. DFT tried 3 of the lowest paths, and a lower one may exist. Moves between sites and conformers are taken to be faster than the step. One calculator jumped between all these structures, which is the likely cause of any warning on its trajectory's energy.", "known_errors": ["Against 15 barriers of small molecules on Ru, Rh, Ir and NiAl, derived from measurements (three are those of functionals that match molecular beams, one of them RPBE), the mean absolute error was 0.41 eV (46% of the mean size) in rev-vdW-DF2, 0.50 (55%) in r²SCAN+rVV10, 0.35 (39%) in optB88-vdW and 0.16 (18%) in RPBE. On average rev-vdW-DF2 put the 7 from the gas 0.56 eV (77%) too low, the 5 splittings on the surface 0.29 eV (31%) too low and the 3 recombinations 0.28 eV (22%) too high. In rev-vdW-DF2, 29 differences between them of over 0.2 eV (0.87 on average) were 58% off, and 86% had the right sign. So rev-vdW-DF2 missed our pass mark (0.2 eV and 25%, with differences under 50% off and 85% right in sign). RPBE met it. Trends between faces are barely tested. No measured case had a halogen, a precursor or a large ligand, or was on Mo or a silicide.", "In all 26 whole reactions that were checked against tabulated enthalpies (of metal halides, carbonyls and RuO₄), all four methods put the way from the gaseous precursor to the film too far uphill, by a mean 1.6 to 1.9 eV a molecule (47% to 57% of the mean size). Their spread doesn't show this error, and how it's shared among the steps is unknown.", "A random 162 steps were searched again on PET-MAD alone, about three times as hard and from another seed. In rev-vdW-DF2 its top was over 0.1 eV lower (about 14% of a typical barrier) in 24, and that much higher in 11. Only 10 of the lower ones were converged saddles that lead to the products, and those were at most 0.5 eV lower.", "As a test of the program alone, VASP made r²SCAN+rVV10 single points on the same structures for 1099 steps of smaller fragments without spin. Its barriers differed from our DFT code's by a mean 0.004 eV (0.6% of their mean size), and by at most 0.03."], "outcome": "The top is a saddle that was converged on DFT's forces, with a negative curvature along its mode. DFT relaxations from its two sides gave the structures before and after it. Those could stop at 0.05 eV/Å, so either may be a shelf and no true minimum.", "top_above_the_reactants_eV": {"rev-vdW-DF2": 1.7, "r²SCAN+rVV10": 1.44, "optB88-vdW": 1.78, "RPBE": 1.85, "range": "0.41 eV, 24% of their mean size (0.34 eV without RPBE)"}, "reaction_energy_eV": {"rev-vdW-DF2": 0.67, "r²SCAN+rVV10": 0.69, "optB88-vdW": 0.7, "RPBE": 0.69, "range": "0.03 eV, 4% of their mean size (0.03 eV without RPBE)", "signs": "agree"}, "rates": {"about": "By transition-state theory, at kT/h over the highest in free energy of the top and the two sides, with no tunnelling, diffusion or count of equivalent paths. Where two fragments meet, a constant is per site, and is to be multiplied by both coverages. The adsorbate's atoms vibrate harmonically on a rigid slab, with imaginary modes and those under 50 cm⁻¹ raised to that, which understates the entropy of what is loosely bound.", "°C": [200, 300, 400], "forward": {"rev-vdW-DF2_zero_point_change_to_the_top_eV": -0.2, "rev-vdW-DF2_prefactor_over_the_top_at_300_°C_per_s": "5.1e+12", "log10_rate_constant_per_s": {"rev-vdW-DF2": [-3.4, -0.5, 1.5], "r²SCAN+rVV10": [-0.6, 1.8, 3.5], "optB88-vdW": [-4.2, -1.2, 1.0], "RPBE": [-5.0, -1.8, 0.4], "range": [4.4, 3.6, 3.1], "range_without_RPBE": [3.6, 3.0, 2.5]}}, "backward": {"rev-vdW-DF2_zero_point_change_to_the_top_eV": -0.09, "rev-vdW-DF2_prefactor_over_the_top_at_300_°C_per_s": "6.4e+11", "log10_rate_constant_per_s": {"rev-vdW-DF2": [1.8, 3.6, 4.8], "r²SCAN+rVV10": [4.8, 6.0, 6.9], "optB88-vdW": [1.4, 3.2, 4.4], "RPBE": [0.4, 2.4, 3.8], "range": [4.4, 3.6, 3.1], "range_without_RPBE": [3.4, 2.8, 2.5]}}}, "in_rev-vdW-DF2": {"apart": {"Ni(tmeda)*": "Ni to 3 Ni", "O*": "O to 3 Ni", "Ni(CH3N(CH3)CH2CHN(CH3)CH3)*": "Ni to 3 Ni", "OH*": "O to 3 Ni"}, "along_the_path": {"before": {"eV_against_the_top_on_the_structures_mesh": -1.89, "parting_C11–H12_Å": 1.1, "forming_H12–O26_Å": 4.13, "bonded": "Ni to 3 Ni; O to 3 Ni"}, "top": {"eV_against_the_top_on_the_structures_mesh": 0.0, "parting_C11–H12_Å": 1.6, "forming_H12–O26_Å": 1.16, "bonded": "Ni to 3 Ni; O to 3 Ni"}, "after": {"eV_against_the_top_on_the_structures_mesh": -0.63, "parting_C11–H12_Å": 3.67, "forming_H12–O26_Å": 0.97, "bonded": "Ni to 3 Ni; O to 3 Ni"}}, "at_the_top": {"bonds_to_the_slab_Å": {"Ni1–Ni(s)": [2.33, 2.34, 2.54], "O26–Ni(s)": [1.93, 1.94, 1.95]}, "own_bonds_Å": {"Ni1–N6": 2.03, "C2–N6": 1.47, "N6–C7": 1.47, "Ni1–C11": 2.21, "N6–C11": 1.47, "C11–C14": 1.51, "Ni1–N17": 2.16, "C14–N17": 1.5, "N17–C18": 1.47, "N17–C22": 1.47, "H12–O26": 1.16}, "bader_charge_e": -0.27, "bader_charges_e": {"Ni1": 0.42, "C2": 0.31, "N6": -0.97, "C7": 0.29, "C11": 0.06, "C14": 0.29, "N17": -0.94, "C18": 0.31, "C22": 0.29, "O26": -1.03}, "work_function_eV": {"clean": 5.34, "with_it": 3.73}, "d_band_centre_of_the_bonded_atoms_when_clean_eV": -1.46, "moment_of_the_cell_μB": {"clean": 64.57, "with_it": 65.42}, "largest_move_of_a_slab_atom_Å": 0.13, "wavenumbers_cm-1": "1119i 53 65 70 87 102 112 145 151 189 193 211 221 235 260 284 302 302 330 356 360 412 418 444 455 476 512 604 749 781 894 917 968 980 1004 1016 1045 1071 1073 1111 1129 1147 1161 1172 1220 1229 1241 1261 1302 1313 1373 1379 1406 1408 1415 1420 1420 1427 1433 1440 1440 1451 1460 2855 2877 2888 2890 2908 2910 2921 2956 2968 2989 2999 3007 3010 3037 3078", "structure_Å": "Ni1 0.00 0.00 1.91; C2 -1.83 0.23 4.27; H3 -1.97 0.78 5.22; H4 -1.38 -0.74 4.47; H5 -2.82 0.06 3.81; N6 -1.02 1.03 3.33; C7 -1.75 2.27 3.02; H8 -1.92 2.84 3.96; H9 -1.17 2.89 2.33; H10 -2.72 2.03 2.56; C11 0.38 1.32 3.64; H12 1.12 1.85 2.33; H13 0.50 2.31 4.12; C14 1.08 0.19 4.36; H15 2.05 0.54 4.74; H16 0.52 -0.18 5.24; N17 1.27 -0.93 3.38; C18 0.85 -2.25 3.87; H19 1.01 -2.98 3.06; H20 1.44 -2.56 4.75; H21 -0.21 -2.26 4.12; C22 2.69 -0.99 3.01; H23 3.02 -0.02 2.62; H24 2.83 -1.75 2.22; H25 3.31 -1.27 3.88; O26 1.54 2.32 1.35; Ni(s) -0.94 0.87 -0.04; Ni(s) 0.34 -1.31 0.00; Ni(s) 1.57 0.84 0.09; Ni(s) 0.31 3.05 0.07; Ni(s) 2.85 3.04 0.12"}}, "notes": ["Whatever has over nine atoms other than H is in a wider cell than the rest. Each energy is taken against its own cell's clean slab."], "notes_on_the_results": {"doubts": ["The minimum just before the top, with the reactants side by side, lies 0.19 eV below them apart, so the barrier from there is that much higher."]}, "run_times": ["a search for a fragment's poses with the learned potential PET-MAD (125 atoms): 891 s on 16 vCPUs (AMD EPYC).", "a search for a step's saddles with the learned potential PET-MAD (126 atoms): 3,564 s on 16 vCPUs (AMD EPYC).", "rev-vdW-DF2 search for a saddle and its ends in our DFT code, with the learned potential PET-MAD choosing the steps, 2 runs (126 atoms): 2,257 to 11,523 s each on 16 vCPUs (AMD EPYC, Intel Xeon).", "rev-vdW-DF2 relaxation of a slab in our DFT code (100 atoms): 535 s on 16 vCPUs (Intel Xeon).", "rev-vdW-DF2 single point on a slab in our DFT code, with a search for lower electronic states, 3 runs (100 to 126 atoms): 339 to 577 s each on 16 vCPUs (AMD EPYC, Intel Xeon).", "r²SCAN+rVV10 single point on a slab in our DFT code, with a search for lower electronic states, 2 runs (100 to 126 atoms): 732 to 1,469 s each on 16 vCPUs (AMD EPYC, Intel Xeon).", "optB88-vdW single point on a slab in our DFT code, with a search for lower electronic states, 2 runs (100 to 126 atoms): 526 to 928 s each on 16 vCPUs (Intel Xeon).", "RPBE single point on a slab in our DFT code, with a search for lower electronic states, 2 runs (100 to 126 atoms): 389 to 481 s each on 16 vCPUs (Intel Xeon).", "searches for saddles and their ends with a learned potential, and not DFT (126 atoms): 24 s on one shared H100.", "rev-vdW-DF2 force constants of an adsorbate by finite differences in our DFT code, 5 runs (126 atoms): 1,478 to 5,245 s each on 16 vCPUs (AMD EPYC, Intel Xeon)."]}